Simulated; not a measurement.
{"formula": "C15HClF10N2O2", "space_group": "Cmc2_1", "property": "orbital make-up of the electronic states", "method": {"name": "r²SCAN+rVV10, with Löwdin's projections of the states", "program": "our DFT code", "known_error": "In our tests on 61 crystals, our DFT code and VASP agreed within 0.05 eV on a centre and 1 point on a share nine times in ten, but another choice of orbitals often changes a share by 10 to 60% of itself, and typically moves a centre by 0.1 eV, or by 0.3 for an early metal's d and 0.7 for a metal's p."}, "notes": ["Our DFT code projects the states on free atoms' orbitals, made orthogonal by Löwdin's method, and our own script averages over energy, so counts and shares are approximate.", "A shell's centre is the mean energy of the middle 80% of its filled states, over all its element's atoms, and its marks are the means around their 10% and 90% points. Its count includes its share of the bonds, so a formally empty shell has one too.", "Energies are from the valence-band top, and states are counted down to −12 eV. A shell may have gaps between its marks, so its centre is a mean and needn't be a level. Weight in a distant band can pull a mark far out, and the centre too.", "The shares of the highest filled and the lowest empty state are means over any states that are degenerate with them. Those within 0.3 eV can differ, since a flatter band nearby can outweigh that state.", "The rest of the states lies in shells that aren't named, such as most elements' outer s, or in no orbital, as between the atoms.", "The remaining notes are on the crystal's structure and ground state.", "In a crystal of molecules, the gap in r²SCAN+rVV10 was typically 35 to 45% narrower than by G₀W₀ in our tests."], "caution": "Some of these results are doubtful; see the notes after them.", "values": {"filled_shells": {"C 2p": {"electrons_per_atom": 2.2, "centre_eV": -5.77, "lower_mark_eV": -10.0, "upper_mark_eV": -0.3}, "H 1s": {"electrons_per_atom": 0.6, "centre_eV": -5.84, "lower_mark_eV": -8.0, "upper_mark_eV": -1.2}, "O 2p": {"electrons_per_atom": 4.6, "centre_eV": -3.19, "lower_mark_eV": -6.3, "upper_mark_eV": -0.4}, "N 2p": {"electrons_per_atom": 3.1, "centre_eV": -5.29, "lower_mark_eV": -10.0, "upper_mark_eV": -0.8}, "Cl 3p": {"electrons_per_atom": 5.1, "centre_eV": -2.02, "lower_mark_eV": -5.8, "upper_mark_eV": -0.9}, "F 2p": {"electrons_per_atom": 5.2, "centre_eV": -5.9, "lower_mark_eV": -9.1, "upper_mark_eV": -3.1}}, "shares_within_0.3_eV_of_the_valence_band_top_percent": {"C 2p": 61, "F 2p": 20, "O 2p": 11, "N 2p": 4, "Cl 3p": 2, "the rest": 2}, "shares_within_0.3_eV_of_the_conduction_band_bottom_percent": {"C 2p": 48, "O 2p": 31, "N 2p": 10, "Cl 3p": 5, "F 2p": 1, "the rest": 5}, "shares_of_the_highest_filled_state_percent": {"C 2p": 50, "F 2p": 17, "O 2p": 17, "Cl 3p": 10, "N 2p": 3, "the rest": 2}, "shares_of_the_lowest_empty_state_percent": {"C 2p": 47, "O 2p": 31, "N 2p": 9, "Cl 3p": 7, "F 2p": 1, "the rest": 6}}, "structure": {"cell": {"a": 25.488, "b": 9.907, "c": 5.969}, "sites": [["C", "4a", 0, 0.2527, 0], ["C", "8b", 0.03, 0.2744, 0.3677], ["C", "8b", 0.096, 0.2596, 0.0667], ["C", "8b", 0.117, 0.3561, 0.9234], ["C", "8b", 0.1266, 0.1483, 0.123], ["C", "8b", 0.1671, 0.3421, 0.8365], ["C", "8b", 0.1767, 0.1332, 0.0378], ["C", "8b", 0.197, 0.2305, 0.8948], ["H", "4a", 0, 0.3189, 0.8546], ["O", "8b", 0.0582, 0.2793, 0.5295], ["N", "8b", 0.0443, 0.2715, 0.1461], ["Cl", "4a", 0, 0.0842, 0.8825], ["F", "8b", 0.0888, 0.4638, 0.868], ["F", "8b", 0.1072, 0.0526, 0.2547], ["F", "8b", 0.1866, 0.4356, 0.7001], ["F", "8b", 0.205, 0.0246, 0.0891], ["F", "8b", 0.2454, 0.2172, 0.8155]], "relaxed_in": "r²SCAN+rVV10", "starting_structure": "a measured one from the Crystallography Open Database"}, "ground_state": {"method": "r²SCAN+rVV10", "program": "our DFT code", "energy_above_hull_meV_per_atom": 300, "magnetic_order": "none"}, "notes_on_the_results": {"notes": ["What a shell has below the lowest energy that is counted, as in the 2s bands of N, O and F, is left out, so its count can be short. That limit may run through a band here, so the marks and centres of N 2p may depend on it.", "The remaining notes are on the crystal's structure and ground state.", "Its volume ends 5% smaller than in the measured structure from which it began. The calculation leaves out thermal and zero-point expansion."]}, "run_times": {"this_property": ["Our DFT code, r²SCAN+rVV10 single point with density of states (62 atoms, 45 k-points, 360-point k-mesh for the density of states): 6.0 min on 16 vCPUs (Intel Xeon)."]}}